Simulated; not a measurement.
{"formula": "MoFeP", "space_group": "P-62m", "property": "electric field gradients and quadrupole couplings", "method": {"name": "r²SCAN", "program": "dft", "known_error": "In our tests on 74 crystals, none a known magnet or with a U, 83 quadrupole couplings lay typically 10% from the measured ones, but small ones can be far off, and in four salts with nearly degenerate d orbitals Fe's Mössbauer splittings were mostly 1.6 to 3 times too large."}, "notes": ["The gradients are for atoms at rest. Vzz is the tensor's principal value of largest size. A coupling is the size of eQVzz/h, for the isotope's tabulated quadrupole moment Q (Stone, IAEA, INDC(NDS)-0833, 2021). A site's number counts its element's sites in the structure's order.", "The remaining notes are on the crystal's structure and ground state.", "r²SCAN puts the magnetic metals Cr, Fe and Co too low in energy beside many of their compounds, so one that has been made can seem unstable, most of all where that element is among its competing phases.", "r²SCAN can give a metal moments that are too large, or that the real one lacks, and can choose the wrong order."], "caution": "Some of these results are doubtful; see the notes after them.", "structure": {"cell": {"a": 5.81, "c": 3.758}, "sites": [["Mo", "3f", 0.4186, 0, 0], ["Fe", "3g", 0.751, 0, 0.5], ["P", "1a", 0, 0, 0], ["P", "2d", "1/3", "2/3", 0.5]], "relaxed_in": "r²SCAN", "starting_structure": "a calculated one from the Open Quantum Materials Database"}, "values": {"sites": {"Mo": {"Vzz_1e21_V_per_m2": -7.52, "asymmetry": 0.2, "Vzz_axis": "at right angles to c (towards a neighbouring P)", "isotope": "95Mo", "quadrupole_coupling_size_MHz": 4.0, "highest_NQR_line_MHz": 1.19}, "Fe": {"Vzz_1e21_V_per_m2": -1.14, "asymmetry": 0.94}, "P1": {"Vzz_1e21_V_per_m2": 1.39, "asymmetry": 0.35}, "P2": {"Vzz_1e21_V_per_m2": 1.23, "asymmetry": 0.57}}}, "ground_state": {"method": "r²SCAN", "program": "dft", "energy_above_hull_meV_per_atom": 39, "magnetic_order": "antiferromagnetic"}, "notes_on_the_results": {"notes": ["By Löwdin's projections, Mo's d orbitals hold 5.51 electrons, and dxy + dx²−y² − (dxz + dyz)/2 − dz² is −0.13, with z along the axis of Vzz. These counts move charge from anions to cations, so they compare only between sites with like neighbours, and to about 0.03 electron. A positive imbalance makes Vzz more positive, but uneven p orbitals, which aren't counted, often outweigh it.", "At Fe, P1 and P2, a coarser mesh of k-points may change the gradient by up to a quarter, or by 0.04 × 10²¹ V/m² where it is small.", "The gradients are those of the magnetic state, whose order, uneven filling of the orbitals or slight distortion can give a site a gradient or an asymmetry that the structure's symmetry forbids. Where it makes a site's atoms differ, the largest is given. Vzz runs from −7.52 to −5.82 at Mo and from −1.14 to +0.33 at Fe. An NQR line leaves out the hyperfine field of that order, which would split it.", "Where the asymmetry is near 1, Vzz's sign and axis say little.", "The remaining notes are on the crystal's structure and ground state.", "Another structure of this formula, one from the Materials Project in space group Pnma, lies 23 meV per atom below the crystal.", "A non-collinear magnetic order, of which none was calculated, is likely to be lower.", "In its magnetic order, a distortion strains the crystal by up to 0.5% and shifts atoms by up to 0.02 Å, which is averaged out in the structure that is given."]}, "run_times": {"this_property": ["r²SCAN single point with electric field gradients, 2 runs (18 atoms, spin-polarised): 2.0 min (420 k-points) and 6.5 min (880 k-points) on 16 vCPUs.", "r²SCAN single point (18 atoms, 420 k-points, spin-polarised): 4.0 min on 16 vCPUs (Intel Xeon).", "Together these used 3.3 vCPU-hours."]}}